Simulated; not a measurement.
{"material": "Ba(110) on TaN-ended Ta₂N(11−21) (ε-Fe₂N structure)", "family": "metal films on conducting carbides and nitrides", "design": {"metal": "Ba(110)", "substrate": "Ta2N(11-21):TaN"}, "interface": "Ba(110) on TaN-ended Ta₂N(11−21) (ε-Fe₂N structure)", "metal_structure": "bcc", "model": "A clean film on a clean face, at 0 K. It is strained to a common cell with at least six of its atoms to a layer, and never to a smaller one or a multiple of that, even where the two lattices match, so it usually meets the face at many different sites. The work of adhesion is the work to part them, or twice the metal's surface energy if that is less. The contact angle follows from it by the Young–Dupré equation.", "method": "r²SCAN+rVV10 with PAW at 450 eV, in the DFT code. The learned potential PET-MAD searched for the face's reconstruction and the film's placing, and DFT relaxed the lowest that it found, with the ceramic's lower half held and the film's outer layers rigid. There is no dipole correction. Each material's crystal and surface energy, and an insulator's band edges, were calculated once beforehand, and aren't among this design's timed runs.", "check_against_measurements": {"summary": "The work of adhesion was compared with published wetting, mostly read at second hand (Samsonov 1980, Xiao 1996, Nicholas 1998, Frage 2002, and others). Nearly all is of liquid drops, whose works were divided by 0.78, the median ratio of the liquids' measured tensions to the calculated surface energies. Only six pairs on these crystals were scored, too few for a verdict. Changes between Ag, Cu, Co and Ni on TiN were 0.89 J/m² off, against 1.68 for predicting none. The one change of substrate was 2.7 J/m² off, against a single doubtful angle for Co on ZrN, so the least change is supported only for a change of metal. On TiN and TiC, Ag, Cu, Co and Sn came out 0.5 to 1.2 J/m² too high. Pairs that reacted in the laboratory or were disputed were left out, though some are allowed here, such as Co on TiC. The angle was not scored, and the height is unchecked. Those six are all on the rock salt structure. Two that were found later, Cu on Mo₂C and Ag on Ti₂SnC, were missed by 0.1 and 0.2 J/m². The second was calculated to wet fully, so its value is just twice silver's surface energy. The other structures are unchecked, as are films of Sb, Bi and compounds.", "properties": {"work of adhesion": {"bar": "missed, with an error in a change of 1.30 J/m² where at most 0.45 was allowed, on 4 independent changes where 8 were needed", "least_change_taken_as_resolved": "1.5 J/m²"}}}, "warnings": ["This face's ending names its highest atoms, or an ionic crystal's highest cation, which needn't make up its whole outer plane.", "To fit the cell, the film is strained by over 7% in one direction, far more than a thick film would hold. The work to part is that strained film's, while the metal's surface energy, which sets the contact angle and caps the work of adhesion, is the unstrained one."], "caution": "Some of these results are doubtful; see the notes after them.", "work_of_adhesion_J_per_m2": 0.8, "work_to_part_J_per_m2": 1.64, "work_to_part_before_sides_relax_J_per_m2": 1.84, "work_to_part_by_PET_MAD_J_per_m2": 1.42, "given_back_as_sides_relax_J_per_m2": {"film": 0.09, "ceramic": 0.11}, "contact_angle_degrees": 0, "metal_surface_energy_J_per_m2": 0.4, "ceramic_surface_energy_mean_of_both_faces_J_per_m2": 2.89, "first_layer_above_highest_ceramic_atom_angstrom": 2.77, "first_layer_to_nearest_ceramic_atom": {"Ba–Ta": {"least_angstrom": 3.21, "mean_angstrom": 3.33, "film_atoms": 6, "film_atoms_near_the_least": 6, "near_means_within_angstrom": 0.35}, "Ba–N": {"least_angstrom": 2.85, "mean_angstrom": 3.38, "film_atoms": 6, "film_atoms_near_the_least": 4, "near_means_within_angstrom": 0.35}}, "in_the_top_angstrom_of_a_cell_of_the_bare_face": "2 N and 6 Ta", "area_angstrom2": 102.1, "film_principal_strains": [0.0539, -0.0898], "angle_as_laid_between_film_shortest_in_plane_bond_and_face_shortest_repeat_degrees": 17.0, "k_mesh": [3, 2, 1], "crystals": ["Ta₂N is indexed in P-31m, with a = 5.279 Å, c = 4.921 Å, as DFT relaxed it. It started from the Materials Project's entry mp-1079438, which PET-MAD relaxed first."], "structure_relaxed_by_PET_MAD": {"cell_angstrom": [[5.792, 7.075, 0.0], [-8.641, 7.075, 0.0], [0.0, 0.0, 32.771]], "elements": ["Ta", "Ta", "Ta", "Ta", "Ta", "Ta", "N", "N", "Ta", "Ta", "Ta", "Ta", "Ta", "Ta", "N", "N", "N", "N", "Ta", "Ta", "Ta", "Ta", "Ta", "Ta", "N", "N", "Ta", "Ta", "Ta", "Ta", "Ta", "Ta", "N", "N", "N", "N", "Ta", "Ta", "Ta", "Ta", "Ta", "Ta", "N", "N", "Ta", "Ta", "Ta", "Ta", "Ta", "Ta", "N", "N", "N", "N", "Ta", "Ta", "Ta", "Ta", "Ta", "Ta", "N", "N", "Ta", "Ta", "Ta", "Ta", "Ta", "Ta", "N", "N", "N", "N", "Ba", "Ba", "Ba", "Ba", "Ba", "Ba", "Ba", "Ba", "Ba", "Ba", "Ba", "Ba", "Ba", "Ba", "Ba", "Ba", "Ba", "Ba", "Ba", "Ba", "Ba", "Ba", "Ba", "Ba"], "positions_angstrom": [[-3.584, 2.93, 13.54], [-4.971, 10.137, 13.526], [0.046, 7.615, 13.437], [-6.985, 7.628, 13.512], [-1.754, 5.295, 13.556], [-3.068, 12.398, 13.478], [-0.907, 12.604, 13.497], [0.408, 5.547, 13.567], [-0.794, 10.488, 13.108], [0.62, 3.45, 13.208], [-4.568, 5.627, 12.952], [2.577, 5.736, 13.309], [-1.194, 1.015, 13.309], [-2.74, 8.072, 13.178], [-1.485, 3.164, 13.586], [-2.872, 10.251, 13.534], [0.719, 9.227, 12.245], [-6.496, 9.297, 12.288], [-1.119, 12.752, 11.266], [0.314, 5.632, 11.295], [-1.622, 3.288, 11.266], [-3.025, 10.374, 11.24], [2.261, 7.968, 11.335], [-4.991, 8.05, 11.274], [4.368, 8.229, 11.187], [-2.86, 8.248, 11.117], [-2.632, 6.128, 10.879], [4.582, 6.11, 10.942], [-0.737, 8.475, 10.861], [0.678, 1.418, 10.912], [1.237, 10.784, 10.87], [2.606, 3.791, 10.897], [0.783, 7.254, 9.939], [-6.458, 7.282, 9.923], [-1.168, 4.877, 9.926], [-2.601, 11.974, 9.91], [-1.609, 1.317, 8.951], [-3.033, 8.392, 8.951], [-4.964, 6.033, 8.95], [2.253, 6.033, 8.95], [-1.102, 10.75, 8.95], [0.323, 3.676, 8.95], [1.012, 10.988, 8.749], [2.437, 3.913, 8.749], [1.205, 8.873, 8.577], [-6.012, 8.873, 8.577], [-2.651, 4.19, 8.512], [-4.076, 11.264, 8.512], [-7.961, 6.535, 8.568], [-0.744, 6.535, 8.568], [-0.984, 2.823, 5.509], [-2.408, 9.898, 5.509], [2.747, 7.588, 7.636], [-4.47, 7.588, 7.636], [-4.964, 4.109, 6.603], [2.252, 4.109, 6.603], [-1.09, 8.774, 6.528], [0.334, 1.699, 6.528], [-3.001, 6.408, 6.634], [4.216, 6.408, 6.634], [-8.105, 6.657, 6.272], [-0.888, 6.657, 6.272], [-2.051, 11.605, 6.443], [-0.627, 4.531, 6.443], [-5.987, 6.898, 6.319], [1.23, 6.898, 6.319], [-2.623, 2.221, 6.433], [-4.047, 9.295, 6.433], [-4.52, 5.732, 5.5], [2.696, 5.732, 5.5], [1.003, 9.068, 6.25], [-6.213, 9.068, 6.25], [-1.689, 3.186, 16.455], [1.162, 6.81, 16.347], [-2.212, 9.164, 16.209], [-6.473, 9.676, 16.548], [-5.055, 5.519, 16.067], [-3.636, 13.207, 16.552], [-1.322, 1.312, 20.276], [1.578, 4.86, 20.207], [-2.202, 6.158, 20.005], [-6.161, 7.17, 20.2], [0.686, 9.71, 20.01], [-3.27, 10.718, 20.244], [-1.698, 3.71, 23.729], [1.198, 7.248, 23.729], [-2.648, 8.427, 23.729], [-6.494, 9.606, 23.729], [-5.544, 4.889, 23.729], [-3.597, 13.143, 23.729], [-1.223, 1.352, 27.271], [1.673, 4.889, 27.271], [-2.173, 6.068, 27.271], [-6.019, 7.248, 27.271], [0.723, 9.606, 27.271], [-3.123, 10.785, 27.271]]}, "structure_relaxed_by_DFT": {"cell_angstrom": [[5.792, 7.075, 0.0], [-8.641, 7.075, 0.0], [0.0, 0.0, 32.771]], "elements": ["Ta", "Ta", "Ta", "Ta", "Ta", "Ta", "N", "N", "Ta", "Ta", "Ta", "Ta", "Ta", "Ta", "N", "N", "N", "N", "Ta", "Ta", "Ta", "Ta", "Ta", "Ta", "N", "N", "Ta", "Ta", "Ta", "Ta", "Ta", "Ta", "N", "N", "N", "N", "Ta", "Ta", "Ta", "Ta", "Ta", "Ta", "N", "N", "Ta", "Ta", "Ta", "Ta", "Ta", "Ta", "N", "N", "N", "N", "Ta", "Ta", "Ta", "Ta", "Ta", "Ta", "N", "N", "Ta", "Ta", "Ta", "Ta", "Ta", "Ta", "N", "N", "N", "N", "Ba", "Ba", "Ba", "Ba", "Ba", "Ba", "Ba", "Ba", "Ba", "Ba", "Ba", "Ba", "Ba", "Ba", "Ba", "Ba", "Ba", "Ba", "Ba", "Ba", "Ba", "Ba", "Ba", "Ba"], "positions_angstrom": [[-3.54, 2.898, 13.504], [-4.942, 10.119, 13.486], [0.056, 7.574, 13.387], [-7.012, 7.593, 13.482], [-1.711, 5.261, 13.559], [-3.058, 12.361, 13.529], [-0.88, 12.587, 13.457], [0.451, 5.525, 13.53], [-0.783, 10.482, 13.126], [0.66, 3.441, 13.25], [-4.545, 5.651, 12.853], [2.647, 5.718, 13.166], [-1.185, 1.029, 13.259], [-2.71, 8.083, 13.164], [-1.454, 3.133, 13.588], [-2.843, 10.21, 13.543], [0.723, 9.22, 12.267], [-6.477, 9.261, 12.29], [-1.118, 12.747, 11.258], [0.332, 5.631, 11.285], [-1.62, 3.306, 11.279], [-3.031, 10.389, 11.251], [2.263, 7.988, 11.314], [-4.976, 8.048, 11.262], [4.368, 8.242, 11.157], [-2.86, 8.263, 11.096], [-2.641, 6.124, 10.841], [4.539, 6.097, 10.927], [-0.743, 8.474, 10.878], [0.678, 1.413, 10.93], [1.264, 10.766, 10.86], [2.632, 3.748, 10.886], [0.767, 7.263, 9.929], [-6.467, 7.286, 9.918], [-1.14, 4.9, 9.919], [-2.585, 11.996, 9.91], [-1.609, 1.317, 8.951], [-3.033, 8.392, 8.951], [-4.964, 6.033, 8.95], [2.253, 6.033, 8.95], [-1.102, 10.75, 8.95], [0.323, 3.676, 8.95], [1.012, 10.988, 8.749], [2.437, 3.913, 8.749], [1.205, 8.873, 8.577], [-6.012, 8.873, 8.577], [-2.651, 4.19, 8.512], [-4.076, 11.264, 8.512], [-7.961, 6.535, 8.568], [-0.744, 6.535, 8.568], [-0.984, 2.823, 5.509], [-2.408, 9.898, 5.509], [2.747, 7.588, 7.636], [-4.47, 7.588, 7.636], [-4.964, 4.109, 6.603], [2.252, 4.109, 6.603], [-1.09, 8.774, 6.528], [0.334, 1.699, 6.528], [-3.001, 6.408, 6.634], [4.216, 6.408, 6.634], [-8.105, 6.657, 6.272], [-0.888, 6.657, 6.272], [-2.051, 11.605, 6.443], [-0.627, 4.531, 6.443], [-5.987, 6.898, 6.319], [1.23, 6.898, 6.319], [-2.623, 2.221, 6.433], [-4.047, 9.295, 6.433], [-4.52, 5.732, 5.5], [2.696, 5.732, 5.5], [1.003, 9.068, 6.25], [-6.213, 9.068, 6.25], [-1.765, 2.997, 16.422], [1.019, 6.373, 16.247], [-2.18, 9.138, 16.215], [-6.418, 9.487, 16.6], [-5.197, 5.433, 15.987], [-3.664, 13.195, 16.673], [-1.313, 1.341, 20.291], [1.553, 4.862, 20.208], [-2.265, 6.106, 19.939], [-6.15, 7.165, 20.176], [0.656, 9.617, 19.926], [-3.242, 10.736, 20.225], [-1.73, 3.692, 23.712], [1.166, 7.23, 23.712], [-2.68, 8.409, 23.712], [-6.526, 9.588, 23.712], [-5.576, 4.872, 23.712], [-3.63, 13.125, 23.712], [-1.256, 1.334, 27.254], [1.64, 4.872, 27.254], [-2.205, 6.051, 27.254], [-6.051, 7.23, 27.254], [0.691, 9.588, 27.254], [-3.155, 10.767, 27.254]]}, "work_of_adhesion_is_capped": "The calculated work to part is larger than the metal's own work of cohesion, so the work of adhesion is the latter. The work to part is the interface's, and a margin of under about 0.1 J/m² doesn't settle which would break first.", "notes_on_the_results": {"warnings": ["The first layer's atoms have moved sideways against one another by 0.6 Å in rms, so that layer has turned or rearranged under the rest of the film, and the results are for that structure. In PET-MAD this placing takes 1.42 J/m² to part, against a median of 1.40 for all 16."]}, "run_times": ["search of a film's placings with PET-MAD (96 atoms): 81 s on 16 vCPUs (AMD EPYC).", "r²SCAN+rVV10 relaxation of a slab, 5 runs (24 to 96 atoms): 15 to 251 s each on 16 vCPUs (AMD EPYC, Intel Xeon)."]}